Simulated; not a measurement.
{"step": "MoNCl4* + H* → MoNCl3* + HCl*", "face": "β-Mo₂N(001)", "about": "Part of a network of reactions for the thermal atomic layer deposition of Mo2N on itself. The slab was cut from the crystal at rev-vdW-DF2's lattice (a = 4.244, c = 7.987 Å), and is 10.3 Å thick, with its lowest 67% of atoms held and Mo and N outermost. In rev-vdW-DF2 it had the lowest surface energy of 12 endings with the film's own formula, of 8 low-index faces that aren't polar, each in its smallest cell. In rev-vdW-DF2's tests of this slab with Cl, CO and an adatom, a finer k-mesh than the energies' moved an energy of adsorption by up to 0.03 eV (1.3%), a wider cell (where the site was the same) by 0.01 eV (0.4%), and more held layers by 0.01 eV (0.6%), where the percentages are of those energies' mean size. In rev-vdW-DF2 3.5% of the bulk crystal's phonon modes are imaginary, down to 125i cm⁻¹, so it may distort, though this slab didn't. By that functional's static energies this ending would take up more N wherever the film is stable, so a lone fragment here binds to a face that would probably be partly covered. Vibrations are taken on a rigid slab, so by the reduced mass the stretch of a bond to one of its N, other than H's, can be a quarter or more too low. The film is taken to be this form of the crystal, though it may grow in another, or be amorphous.", "method": "Plane-wave PAW DFT in our DFT code. rev-vdW-DF2 made the structures and vibrations, from starts that learned potentials proposed, and r²SCAN+rVV10, optB88-vdW and RPBE are single points on those structures. optB88-vdW is close kin to rev-vdW-DF2, so their agreement shows little, and RPBE has no dispersion, so it binds large fragments too weakly. A star marks what is adsorbed. Each fragment is alone in its cell on a clean face, where a film that grows is crowded and rough. Energies are electronic, with no zero-point energy unless they say so. The slab is Mo72N36, with its lowest 72 atoms held, in a cell of 1.08 nm² by 27.5 Å, with a dipole correction. Its k-mesh is 2×2 shifted for structures and 3×3 shifted for energies, which are extrapolated from a Gaussian smearing of 0.2 eV. Each energy had a search for lower electronic states. rev-vdW-DF2's also tested for a magnet, and the other methods have spin only where it found one. Wavenumbers are with the slab held still, so by the reduced mass the stretch of a bond to one of its atoms is too low, by up to about half where that atom is much the lighter. Reactants and products are each at their lowest found, and apart, from runs that aren't among those timed here. Atoms count as bonded within 1.22 times the sum of their covalent radii plus 0.1 Å, and hollows of different stacking aren't told apart.", "search": "The learned potential PET-MAD began 36 scans and 80 guesses with the bonds half made, and refined the lowest. Another learned potential climbed from 32 copies of the lowest tops. DFT tried 2 of the lowest paths, and a lower one may exist. Moves between sites and conformers are taken to be faster than the step. One calculator jumped between all these structures, which is the likely cause of any warning on its trajectory's energy.", "known_errors": ["Against 15 barriers of small molecules on Ru, Rh, Ir and NiAl, derived from measurements (three are those of functionals that match molecular beams, one of them RPBE), the mean absolute error was 0.41 eV (46% of the mean size) in rev-vdW-DF2, 0.50 (55%) in r²SCAN+rVV10, 0.35 (39%) in optB88-vdW and 0.16 (18%) in RPBE. On average rev-vdW-DF2 put the 7 from the gas 0.56 eV (77%) too low, the 5 splittings on the surface 0.29 eV (31%) too low and the 3 recombinations 0.28 eV (22%) too high. In rev-vdW-DF2, 29 differences between them of over 0.2 eV (0.87 on average) were 58% off, and 86% had the right sign. So rev-vdW-DF2 missed our pass mark (0.2 eV and 25%, with differences under 50% off and 85% right in sign). RPBE met it. Trends between faces are barely tested. No measured case had a halogen, a precursor or a large ligand, or was on Mo or a silicide.", "In all 26 whole reactions that were checked against tabulated enthalpies (of metal halides, carbonyls and RuO₄), all four methods put the way from the gaseous precursor to the film too far uphill, by a mean 1.6 to 1.9 eV a molecule (47% to 57% of the mean size). Their spread doesn't show this error, and how it's shared among the steps is unknown.", "A random 162 steps were searched again on PET-MAD alone, about three times as hard and from another seed. In rev-vdW-DF2 its top was over 0.1 eV lower (about 14% of a typical barrier) in 24, and that much higher in 11. Only 10 of the lower ones were converged saddles that lead to the products, and those were at most 0.5 eV lower.", "As a test of the program alone, VASP made r²SCAN+rVV10 single points on the same structures for 1099 steps of smaller fragments without spin. Its barriers differed from our DFT code's by a mean 0.004 eV (0.6% of their mean size), and by at most 0.03."], "outcome": "The top is a saddle that was converged on DFT's forces, with a negative curvature along its mode. DFT relaxations from its two sides gave the structures before and after it. Those could stop at 0.05 eV/Å, so either may be a shelf and no true minimum. It's the highest point of a path of several stages, not all of which DFT followed. The saddle's mode hardly changes the reacting Mo–Cl or Cl–H distance, so it's mainly another motion, such as a turn, a slide or an approach to the slab.", "top_above_the_reactants_eV": {"r²SCAN+rVV10": 2.67, "optB88-vdW": 2.5, "RPBE": 3.01}, "reaction_energy_eV": {"rev-vdW-DF2": 0.86, "r²SCAN+rVV10": 0.86, "optB88-vdW": 0.87, "RPBE": 0.91, "range": "0.05 eV, 6% of their mean size (0.01 eV without RPBE)", "signs": "agree"}, "rates": {"about": "By transition-state theory, at kT/h over the highest in free energy of the top and the two sides, with no tunnelling, diffusion or count of equivalent paths. Where two fragments meet, a constant is per site, and is to be multiplied by both coverages. The adsorbate's atoms vibrate harmonically on a rigid slab, with imaginary modes and those under 50 cm⁻¹ raised to that, which understates the entropy of what is loosely bound.", "°C": [200, 300, 400], "forward": {"rev-vdW-DF2_zero_point_change_to_the_top_eV": 0.0, "rev-vdW-DF2_prefactor_over_the_top_at_300_°C_per_s": "1.9e+13", "log10_rate_constant_per_s": {"rev-vdW-DF2": [-13.2, -8.5, -5.2], "r²SCAN+rVV10": [-15.2, -10.2, -6.6], "optB88-vdW": [-13.4, -8.7, -5.4], "RPBE": [-18.8, -13.1, -9.2], "range": [5.6, 4.6, 4.0], "range_without_RPBE": [2.0, 1.7, 1.4]}}, "backward": {"rev-vdW-DF2_zero_point_change_to_the_top_eV": -0.05, "rev-vdW-DF2_prefactor_over_the_top_at_300_°C_per_s": "2.5e+12", "log10_rate_constant_per_s": {"rev-vdW-DF2": [-4.3, -1.3, 0.7], "r²SCAN+rVV10": [-6.3, -3.0, -0.7], "optB88-vdW": [-4.4, -1.5, 0.6], "RPBE": [-9.4, -5.6, -2.9], "range": [5.1, 4.3, 3.6], "range_without_RPBE": [2.0, 1.7, 1.4]}}}, "in_rev-vdW-DF2": {"apart": {"MoNCl4*": "Mo to 4 Mo; Cl to 1 Mo (×3); N to 1 Mo", "H*": "H to 4 Mo", "MoNCl3*": "Mo to 4 Mo; Cl to 1 Mo (×3); N to 1 Mo", "HCl*": "Cl to 1 Mo"}, "along_the_path": {"before": {"eV_against_the_top_on_the_structures_mesh": -2.19, "parting_Mo1–Cl3_Å": 2.5, "forming_Cl3–H7_Å": 3.08, "bonded": "Mo to 4 Mo; Cl to 1 Mo (×4); N to 5 Mo; H to 3 Mo"}, "top": {"eV_against_the_top_on_the_structures_mesh": 0.0, "parting_Mo1–Cl3_Å": 2.75, "forming_Cl3–H7_Å": 1.35, "bonded": "Mo to 4 Mo; Cl to 1 Mo (×4); N to 5 Mo"}, "after": {"eV_against_the_top_on_the_structures_mesh": -0.08, "parting_Mo1–Cl3_Å": 2.96, "forming_Cl3–H7_Å": 1.38, "bonded": "Mo to 4 Mo; Cl to 1 Mo (×4); N to 5 Mo"}}, "at_the_top": {"bonds_to_the_slab_Å": {"Mo1–Mo(s)": [2.63, 2.92, 3.06, 3.29], "Cl2–Mo(s)": [2.52], "Cl3–Mo(s)": [2.76], "Cl4–Mo(s)": [2.51], "Cl5–Mo(s)": [2.47], "N6–Mo(s)": [2.13, 2.17, 2.2, 2.2, 2.27]}, "own_bonds_Å": {"Mo1–Cl2": 2.46, "Mo1–Cl3": 2.75, "Mo1–Cl4": 2.44, "Mo1–Cl5": 2.42, "Mo1–N6": 1.93, "Cl3–H7": 1.35}, "bader_charge_e": -1.97, "bader_charges_e": {"Mo1": 1.22, "Cl2": -0.6, "Cl3": -0.34, "Cl4": -0.58, "Cl5": -0.56, "N6": -1.39, "H7": 0.28}, "work_function_eV": {"clean": 4.15, "with_it": 4.23}, "d_band_centre_of_the_bonded_atoms_when_clean_eV": -0.33, "largest_move_of_a_slab_atom_Å": 0.27, "wavenumbers_cm-1": "221i 48 71 80 89 106 112 138 148 166 186 194 195 271 299 302 351 386 402 650 2007", "structure_Å": "Mo1 0.00 0.00 1.79; Cl2 -1.82 1.54 2.39; Cl3 -1.84 -1.91 2.50; Cl4 1.58 -1.78 2.28; Cl5 1.69 1.67 2.23; N6 -0.40 -0.16 -0.10; H7 -1.43 -3.13 2.08; Mo(s) 1.23 1.27 -0.17; Mo(s) -1.87 -1.79 -0.25; Mo(s) 1.16 -1.81 -0.19; Mo(s) -2.00 1.34 -0.11; Mo(s) -0.31 -0.39 -2.21"}}, "run_times": ["a search for a fragment's poses with the learned potential PET-MAD (114 atoms): 1,038 s on 16 vCPUs (AMD EPYC).", "a search for a step's saddles with the learned potential PET-MAD (115 atoms): 3,581 s on 16 vCPUs (AMD EPYC).", "rev-vdW-DF2 search for a saddle and its ends in our DFT code, with the learned potential PET-MAD choosing the steps (115 atoms): 2,665 s on 16 vCPUs (AMD EPYC).", "rev-vdW-DF2 relaxation of a slab in our DFT code (108 atoms): 56 s on 16 vCPUs (AMD EPYC).", "rev-vdW-DF2 single point on a slab in our DFT code, with a search for lower electronic states, 2 runs (108 atoms): 31 to 1,487 s each on 16 vCPUs (AMD EPYC, Intel Xeon).", "r²SCAN+rVV10 single point on a slab in our DFT code, with a search for lower electronic states, 2 runs (108 to 115 atoms): 227 to 434 s each on 16 vCPUs (AMD EPYC, Intel Xeon).", "optB88-vdW single point on a slab in our DFT code, with a search for lower electronic states, 2 runs (108 to 115 atoms): 95 to 102 s each on 16 vCPUs (AMD EPYC, Intel Xeon).", "RPBE single point on a slab in our DFT code, with a search for lower electronic states, 2 runs (108 to 115 atoms): 54 to 122 s each on 16 vCPUs (AMD EPYC, Intel Xeon).", "searches for saddles and their ends with a learned potential, and not DFT (115 atoms): 69 s on one shared H100.", "rev-vdW-DF2 single point on a slab in our DFT code, with a search for lower electronic states (115 atoms): 613 s on 32 vCPUs (Intel Xeon).", "rev-vdW-DF2 force constants of an adsorbate by finite differences in our DFT code, 2 runs (115 atoms): 566 to 1,149 s each on 16 vCPUs (AMD EPYC)."]}